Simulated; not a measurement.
{"what": "Modifying a surface, as before an etch: added HCl, on bare anatase TiO₂(101)", "coverage": "3 HCl molecules in the cell, which is 2.6 per nm², or 1/2 for each (1×1) cell of the unreconstructed face", "series": "The coverage changes, through 1, 2, 3, 4, 6 and 9 in the cell.", "method": "Plane-wave PAW DFT in our DFT code, with a smooth cutoff centred on 570 eV, a Γ-centred 2×2 mesh, a dipole correction, and Gaussian smearing of 0.02 eV, extrapolated to zero. Slabs and gases were relaxed in r²SCAN+rVV10. RPBE, rev-vdW-DF2 and HSE06 are single points on the r²SCAN+rVV10 structures and lattice, and of those only rev-vdW-DF2 has dispersion. The cell keeps the untreated lattice, so a modified layer can be strained. Energies have no zero-point, thermal or spin–orbit terms, and none is a barrier. Each slab's energy had a search for lower electronic states, spin-polarised ones included (a lighter one in HSE06). Each gas is the lowest of a few shapes, in each functional's own lowest spin, which needn't be the measured ground state.", "starting_surface": "Ti₄₈O₉₆, over 116.0 Å². The slab was cut from the bulk crystal, with 4 corrugated layers, of which the lowest is held. Its back is bare and relaxed.", "search": "Basin hopping with short anneals, on the learned potentials PET-MAD-XS and PET-MAD-S (1.6), which have no spin, tried 7,806 structures, with the added atoms on the surface, in its bonds and beneath it. The lowest structures with other added elements were also tried here, first on a learned potential. The surface's own atoms could move, but none was added or lost. A structure didn't count if a molecule had come off (but for a hydride that hydrogen bonds hold), if two like added atoms had bonded, if one lay among the held atoms, or if it stood over 6 Å above the starting top. DFT calculated 16 of them and relaxed 12, with PET-MAD-S choosing the optimiser's steps. The lowest in this cell needn't be the real surface's form, nor one that it can reach.", "known_errors": "This surface's values haven't been checked against measurements. On elemental metals, r²SCAN+rVV10 overbound 14 measured adatoms by a mean 12% of their bonds (0.41 eV), and RPBE erred by 5%. Against nine measured enthalpies of reactions among main-group gases, the bare electronic energies were off by a mean 2% (0.16 eV) in r²SCAN+rVV10, 8% in RPBE, 5% in rev-vdW-DF2 and 2% in HSE06. Against four of tungsten's fluorides, which also lack spin–orbit coupling, r²SCAN+rVV10 overbound by a mean 7% (0.9 eV). Removal energies haven't been checked against measurements, and aren't etch rates. They can jump by several eV between coverages, with how well the hole heals. Of about 1,600 whose remaining atoms another calculation also reached, a fifth were over 10% lower with the rest in its lowest known form. RPBE's removal energies can be far below the others'. In one test each on Si, TiN and HfO₂, relaxing the slabs in RPBE at its own volume raised them by 1, 5 and 19% (up to 0.65 eV), which closed under a fifth of that difference. A second search, twice as hard and from another seed, ended over 0.05 eV a cell above or below the first in 3 of 78 plain overlayers, and in 33 of 76 rebuilt layers. Those 33 differed by a median 3% of the mean reaction energy (0.04 eV), and four by over 10%. On the same structures and one k-point, VASP differed from our DFT code by a mean 0.7% in both 173 reaction energies (0.01 eV) and 100 removal energies (0.03 eV).", "lowest_structure_in_r²SCAN+rVV10": "The added atoms lie on the surface, and break none of its back bonds. Still whole: 0 of the 3 HCl.", "reaction_energies_eV (negative is downhill)": [{"reaction": "HCl(g) → HCl(surface, split or whole)", "mean_from_the_starting_surface": {"r²SCAN+rVV10": -1.21, "RPBE": -0.46, "rev-vdW-DF2": -1.01, "HSE06": -0.93}, "methods_on_its_sign": "they agree", "mean_from_2_to_3_in_the_cell": {"r²SCAN+rVV10": -1.25, "RPBE": -0.48, "rev-vdW-DF2": -1.06, "HSE06": -0.94}}], "taking_off_an_atom": {"about": "The energy to take one atom of the surface into the gas, alone or with ligands from within 5 Å. PET-MAD-S ranked up to 12 unlike atoms that have enough within that reach, mostly with only their own and the nearest others, and DFT relaxed what the easiest of those left behind. That had no further search, so each value is an upper bound on its reaction's energy in this cell. A lone atom was taken from a modified site. Bonds and moves are net changes, since a like atom can drop into the hole. Only these products were tried.", "from_this_surface": [{"leaves_as": "H₂O(g)", "its_unpaired_electrons_in_r²SCAN+rVV10": 0, "energy_eV": {"r²SCAN+rVV10": 1.4, "RPBE": 0.56, "rev-vdW-DF2": 1.16, "HSE06": 1.16}, "methods_on_the_sign": "they agree", "bonds_cut": {"Ti–O": 2, "O–H": 1}, "net_bonds_gained_by_the_rest": {"Ti–Cl": 1}, "its_ligands": "It had 1 of its 2 ligands, and took 1 from other atoms.", "atoms_tried": 8, "largest_move_of_the_rest_Å": 2.58}]}, "the_modified_layer": {"about": "All in r²SCAN+rVV10, as means over each group. For the surface's own atoms, two numbers are the values before and after the modification. Bonds are judged by distance. A back bond joins two of the starting surface's atoms, other than H and terminal groups, and counts as broken once it's 25% longer or another atom has gone into it. ICOHP (more negative for a stronger covalent bond, and not a bond energy) and the bond order ICOBI come from our DFT code's own, still provisional projection, and compare only between bonds of the same elements. Bader's charges are left out where their basins are in doubt. Löwdin's depend on the projection, and show only trends.", "added_atoms": [{"atoms": "3 Cl, bonded to 1 Ti", "height_over_those_Å": 2.18, "Bader_charge_e": -0.59, "Löwdin_charge_e": -0.36, "Cl–Ti": {"length_Å": 2.286, "range_Å": [2.26, 2.33], "ICOHP_eV": -4.19, "ICOBI": 0.86}}, {"atoms": "3 H, bonded to 1 O", "height_over_those_Å": 0.88, "Bader_charge_e": 0.63, "Löwdin_charge_e": 0.43, "H–O": {"length_Å": 0.966, "ICOHP_eV": -9.23, "ICOBI": 0.76}}], "lowest_and_highest_added_atom_over_the_starting_top_Å": [0.94, 1.56], "mean_distance_to_the_nearest_like_added_atom_Å": {"H": 3.84, "Cl": 4.17}, "the_surface's_atoms": [{"atoms": "3 O, bonded to 1 H of the added atoms", "rise_Å": 0.06, "Bader_charge_e": [-1.04, -1.23], "change_of_Löwdin_charge_e": -0.12, "back_bonds_an_atom": {"before": 2.0, "kept": 2.0}, "kept_back_bonds": {"to": "Ti", "length_Å": [1.829, 1.988], "ICOHP_eV": [-5.92, -3.78], "ICOBI": [0.99, 0.53]}}, {"atoms": "3 Ti, bonded to 1 Cl of the added atoms", "rise_Å": 0.27, "Bader_charge_e": [2.29, 2.34], "change_of_Löwdin_charge_e": -0.03, "back_bonds_an_atom": {"before": 5.0, "kept": 5.0}, "kept_back_bonds": {"to": "O", "length_Å": [1.912, 1.968], "ICOHP_eV": [-4.78, -3.99], "ICOBI": [0.746, 0.587]}}], "broken_back_bonds_in_the_cell": 0}, "levels_eV": {"about": "The edges are the highest filled and lowest empty levels on the mesh, from the vacuum over the top face. The whole slab's are often states of its untreated back. They are a thin slab's, which may be surface states, and aren't the bulk's ionisation energy or electron affinity.", "edges": {"r²SCAN+rVV10": {"before": {"whole_slab": [-7.74, -5.0]}, "after": {"whole_slab": [-7.92, -5.55]}}, "HSE06": {"before": {"whole_slab": [-8.47, -4.59]}, "after": {"whole_slab": [-8.52, -5.18]}}}, "rise_of_the_vacuum_level_over_the_held_atoms'_potential": {"r²SCAN+rVV10": 0.59, "RPBE": 0.61, "rev-vdW-DF2": 0.51, "HSE06": 0.63}}, "other_structures": {"others_that_r²SCAN+rVV10_relaxed_to_within_0.01_to_0.2_eV_a_cell": 3, "some_with_other_sites_or_bonds (which needn't be the next lowest)": [{"r²SCAN+rVV10_energy_above_this_one_eV_a_cell": 0.22, "added_atoms": "3 H bonded to 1 O; 2 Cl bonded to 1 Ti; 1 Cl bonded to 2 Ti. Broken bonds of the surface's own: 2. New ones: 1."}]}, "structure": {"about": "Relaxed in r²SCAN+rVV10, in Cartesian Å, and without its 102 deepest atoms.", "cell": [[11.325, 0.0, 0.0], [0.0, 10.247, 0.0], [0.0, 0.0, 32.0]], "added": ["Cl 5.66 0.20 16.37", "Cl 3.86 5.45 16.37", "Cl 7.46 5.45 16.37", "H 5.66 3.20 15.76", "H 7.21 8.29 15.74", "H 4.11 8.29 15.74"], "others": ["O 3.85 7.98 14.87", "O 7.48 7.98 14.87", "O 5.66 2.85 14.86", "O 11.32 7.84 14.80", "O 9.44 2.74 14.77", "O 1.89 2.74 14.77", "Ti 3.77 6.09 14.20", "Ti 7.55 6.09 14.20", "O 11.32 0.59 14.18", "Ti 5.66 0.98 14.17", "O 9.47 5.73 14.08", "O 1.85 5.73 14.08", "O 3.73 0.64 14.07", "O 7.59 0.64 14.07", "O 5.66 5.79 13.94", "Ti 1.86 1.13 13.93", "Ti 9.46 1.13 13.93", "Ti 11.32 6.24 13.92", "Ti 11.32 9.00 13.38", "O 9.45 9.41 13.37", "O 1.87 9.41 13.37", "O 3.77 4.32 13.36", "O 7.56 4.33 13.36", "Ti 1.86 3.89 13.34", "Ti 9.46 3.89 13.34", "O 11.32 4.26 13.34", "O 5.66 9.50 13.34", "Ti 7.58 9.08 13.23", "Ti 3.74 9.08 13.23", "Ti 5.66 3.96 13.22", "O 3.71 7.24 12.56", "O 7.61 7.24 12.56", "O 5.66 2.10 12.55", "O 11.32 7.18 12.42", "O 1.83 2.04 12.41", "O 9.49 2.04 12.41", "O 7.55 9.42 11.36", "O 3.77 9.42 11.36", "O 5.66 4.28 11.35", "O 11.32 9.40 11.34", "O 9.43 4.26 11.32", "O 1.89 4.26 11.32"]}, "run_times": ["r²SCAN+rVV10 relaxation of the starting surface in our DFT code, with other functionals' single points (144 atoms): 764 s on 16 vCPUs (AMD EPYC).", "r²SCAN+rVV10 relaxations of a gas in our DFT code, with other functionals' single points, 2 runs (2 to 3 atoms): 291 to 800 s each on 8 vCPUs (AMD EPYC).", "relaxations with the treatment undone, on the learned potential PET-MAD-S (1.6): 48 s on 16 vCPUs (Intel Xeon).", "HSE06 single points in our DFT code, from r²SCAN+rVV10's states (144 atoms): 64 s on one H100.", "basin hopping on the learned potentials PET-MAD-XS and PET-MAD-S (1.6), 2 runs (150 atoms): 4,198 to 4,915 s each on 16 vCPUs (AMD EPYC).", "r²SCAN+rVV10 relaxations of a coverage's candidates in our DFT code, with other functionals' single points (150 atoms): 2,863 s on 16 vCPUs (AMD EPYC).", "relaxations with a learned potential, and not DFT (150 atoms): 2 s on one shared H100.", "r²SCAN+rVV10 relaxations of the surfaces that products leave behind, in our DFT code, with other functionals' single points (147 atoms): 748 s on 16 vCPUs (AMD EPYC).", "HSE06 single points in our DFT code, from r²SCAN+rVV10's states (150 atoms): 116 s on one H200."]}